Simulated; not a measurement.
{"formula": "Mo3S4", "space_group": "R-3", "property": "optical response and colour of a metal", "method": {"name": "r²SCAN", "program": "dft", "known_error": "In our tests on 21 metals, its reflectance near 633 nm missed the measured one by 4 percentage points in the median, but by 19 to 28 in copper, TiN and AuAl₂, and in an earlier test by 38 in VN."}, "notes": ["The spectrum is that of independent particles, without local fields or spin–orbit coupling. The free electrons' damping isn't calculated, but taken as 0.1 eV. The transitions between bands are smeared by 0.1 eV, and their lifetimes, which would smooth peaks and dips, are left out.", "A reflectance is a flat surface's at normal incidence, and the colour is that of its mirror reflection in daylight. They and ε are means over polarisations. The film is free-standing and has that mean ε, and the sunlight is AM1.5G. The sphere is far smaller than the wavelength, and a value for a range is a mean over photon energy.", "The lowest plasmon is taken as the first energy at which ε₁ rises through zero with an ε₂ under 2, or under 5 if that zero is sharp. The strongest peak of energy loss can lie far higher. Over 8 eV ε₁ often grazes zero, so the plasmon can be many eV wide, and another zero could have counted. Its energy hasn't been tested against measurement."], "caution": "The crystal's structure or ground state is in some doubt; see the notes after the results.", "structure": {"cell": {"a": 9.243, "c": 10.956}, "sites": [["Mo", "18f", 0.0137, 0.1743, 0.3897], ["S", "6c", 0, 0, 0.2206], ["S", "18f", 0.019, 0.3785, 0.2476]], "relaxed_in": "r²SCAN", "starting_structure": "a measured one from the Crystallography Open Database"}, "values": {"unscreened_plasma_energy_of_free_electrons_eV": 1.67, "polarisation_of_plasmon_and_onset": "none, as they are those of the mean ε", "lowest_plasmon_eV": 22.35, "interband_onset_eV": null, "reflectance_percent": {"450 nm": 41, "550 nm": 41, "633 nm": 41, "650 nm": 41}, "permittivity_at_633_nm": {"ε1": 11, "ε2": 13}, "interband_ε2": {"0.5 eV": 27, "0.75 eV": 17, "1 eV": 12, "1.25 eV": 7.9, "1.5 eV": 10, "2 eV": 13, "3 eV": 12, "5 eV": 9.9}, "colour_CIELAB": {"L*": 70, "a*": 1, "b*": -1, "C*": 1}, "sunlight_absorbed_by_an_opaque_piece_percent": 59, "daylight_through_a_10_nm_film_percent": 32, "width_of_hyperbolic_range_eV": 0.0, "absorption_of_a_small_sphere_in_water_um2_per_um3": {"400 to 700 nm": 12, "700 to 1350 nm": 5.1}, "mean_interband_ε2_from_800_to_2500_nm": 13}, "ground_state": {"method": "r²SCAN", "program": "dft", "energy_above_hull_meV_per_atom": 51, "magnetic_order": "none"}, "notes_on_the_results": {"notes": ["The free electrons' plasma energy is 1.67 eV (1.7 across c and 1.6 along c). The mean ε₁ first rises through zero at 0.59 eV, but with an ε₂ of 21 that is too damped to count as a plasmon. The lowest zero that is sharp, or has little loss, is the plasmon at 22.35 eV.", "Up to 8 eV, the mean ε₂ of the transitions between bands has a local peak of 13 at 2.8 eV. It is already over 1 at 0.3 eV, the lowest energy that is looked at, so no onset is given. A clear window, in which it stays under 1 just above the plasmon, is looked for only where the plasmon lies under 5 eV.", "At 633 nm, depending on the polarisation, it reflects 42% across c and 39% along c, a contrast of 3 points.", "Between 0.5 and 5 eV, a small sphere of it in water absorbs with its most prominent peak at 1.00 eV, where its cross-section for each volume is 5.9 μm² per μm³ and ε is 3.2 + 8.7i for the polarisation that absorbs most. By 5 eV that cross-section has risen further, to 42. The sphere's plasmon needs ε₁ near −3.5 and a small ε₂.", "From 5.31 eV to 6.26 eV, ε₁ is negative for one polarisation and positive for another, and that is the widest of several such stretches. But to count as hyperbolic it has to be larger in size than ε₂ in both, and no such range is 0.05 eV wide. Within that stretch it comes nearest at 6.12 eV, where ε is 0.79 + 8.1i across c and −1.8 + 8.0i along c.", "The remaining notes are on the crystal's structure and ground state.", "Only estimates put some other structures of this formula higher, so one may still be lower. They rest on stored DFT results in the DFT code's r²SCAN+rVV10, shifted by a fit to the scale of the DFT code's r²SCAN. Only the shift depends on structures that a learned potential relaxed."]}, "run_times": {"this_property": ["r²SCAN single point with independent-particle optics (14 atoms, 250 k-points, 109 empty bands): 13 min on 16 vCPUs (AMD EPYC)."]}}